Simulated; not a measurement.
{"formula": "CsCoSbCl6", "space_group": "P312", "property": "relaxed structure and formation energy", "method": {"name": "r²SCAN+U+rVV10 (U = 2.3 eV on Co)", "program": "dft", "known_error": "On oxides and halides with a U in our tests, it missed measured formation enthalpies by 0.03 eV per atom and volumes by 2% on average. Its competing phases and elements may have used any of our builds. Put on one zero, their energies agreed within 0.13 meV per atom in nine of ten, but about one magnetic run in fifty ended in another state."}, "notes": ["A learned potential took the relaxation's first steps, and DFT finished it. No distortion of lower symmetry was looked for, except any that an order of spins or orbitals brings, so the crystal may be unstable against one.", "The values with spin–orbit coupling rest on a further run, with no atom moved and the spins started along c. All the others leave it out.", "The hull is built from a list of measured and predicted phases of these elements, in the same method. Most of those were relaxed by a learned potential and then loosely by DFT, which in a few left the potential's cell as it was.", "The energies of the metals with a U, and of O₂, F₂ and Cl₂, each have a shift that is fitted to measured formation enthalpies.", "The formation energy is relative to bcc Cs, Co's fitted energy, rhombohedral Sb and Cl₂'s fitted energy.", "Our list of phases has no other structure of this formula, so none was compared.", "In our tests on five chlorides and bromides, the gap in r²SCAN with a U was up to 1.5 eV too narrow.", "r²SCAN+U+rVV10 can choose the wrong magnetic order, or give one to a crystal that really has none."], "caution": "Some of these results are doubtful; see the notes after them.", "structure": {"cell": {"a": 6.618, "c": 7.747}, "sites": [["Cs", "1a", 0, 0, 0], ["Co", "1d", "1/3", "2/3", 0.5], ["Sb", "1f", "2/3", "1/3", 0.5], ["Cl", "6l", 0.0229, 0.3743, 0.6858]], "relaxed_in": "r²SCAN+U+rVV10 (U = 2.3 eV on Co)", "before_relaxation": {"source": "a calculated one from the Alexandria database", "space_group": "P312", "cell": {"a": 6.754, "c": 7.801}, "sites": [["Cs", "1a", 0, 0, 0], ["Co", "1d", "1/3", "2/3", 0.5], ["Sb", "1f", "2/3", "1/3", 0.5], ["Cl", "6l", 0.0243, 0.3883, 0.6863]]}}, "values": {"formation_energy_eV_per_atom": -1.285, "energy_above_hull_meV_per_atom": 72, "band_gap_eV": 2.57, "gap_is_direct": true, "least_direct_gap_eV": 2.57, "density_g_per_cm3": 2.97, "volume_Å3_per_atom": 32.65, "magnetic_order": "ferromagnetic", "kind_of_order_is_decided_in_this_method": false, "net_moment_μB_per_formula_unit": 3.0, "formation_energy_with_spin_orbit_eV_per_atom": -1.28, "band_gap_with_spin_orbit_eV": 2.55, "dimensions_of_bonding": 3, "is_polar": false, "nearest_neighbours_Å": {"Co–Cl": 2.46, "Sb–Cl": 2.66, "Cs–Cl": 3.42}, "neighbours": {"Cs": "6 Cl at 3.42 Å", "Co": "6 Cl at 2.46 Å [CoCl₆ octahedron, angles 87 to 94°]", "Sb": "6 Cl at 2.66 Å [SbCl₆ octahedron, angles 80 to 94°]", "Cl": "1 Co at 2.46 Å, 1 Sb at 2.66 Å (Co–Cl–Sb 96°) and 1 Cs at 3.42 Å"}, "shortest_distances_of_other_pairs_Å": {"Co–Sb": 3.82}, "lowest_mixture_of_other_formulas": [{"formula": "Cs3Sb2Cl9", "space_group": "P-3m1", "share_of_atoms": 0.467, "formation_energy_eV_per_atom": -1.644, "structure_is_from": "the Materials Project"}, {"formula": "CoCl2", "space_group": "R-3m", "share_of_atoms": 0.333, "formation_energy_eV_per_atom": -1.06, "structure_is_from": "the Materials Project"}, {"formula": "CsSb4Cl13", "space_group": "I-4", "share_of_atoms": 0.2, "formation_energy_eV_per_atom": -1.181, "structure_is_by_analogy": true}], "energy_above_that_mixture_meV_per_atom": 72}, "notes_on_the_results": {"notes": ["The lowest orders that were compared lie within 1 meV per magnetic atom of each other, so in this method the crystal would order only below about 10 K, if at all, unless other pairs of spins couple more strongly.", "Through its 6 Cl, Co shares edges with 3 Sb. Through its 6 Cl, Sb shares edges with 3 Co. That count leaves out Cs.", "The magnetic order is undecided, since the lowest states are too close to rank with confidence.", "Occupations of the d shells' natural orbitals, out of 1 for each spin, with U = 2.3 eV on Co: Co, majority 1.00 × 5 and minority 0.99 × 2, 0.13 × 2, 0.04.", "The electrons with a U may settle in several states, and this is the lowest that a search found in this cell.", "The band gap is direct, at a point near k = (0.67, −0.33, 0.33). Both edges of the gap belong to the minority spin. The conduction bands are as low at a point near k = (0.67, −0.33, 0.14), to within 0.01 eV. Here k is in the reciprocal axes of the conventional cell."]}, "run_times": {"relaxation_and_ground_state": ["The learned potential PET-OMat, first guess at the structure, which DFT may not use (9 atoms): 8 s on 4 vCPUs (Intel Xeon).", "r²SCAN+U+rVV10 single point, 9 runs (9 atoms): from 9 s (48 k-points, light settings) to 38 s (150 k-points, spin-polarised) on 4 vCPUs (Intel Xeon), summing to 2.8 min.", "r²SCAN+U+rVV10 single point, 4 runs (18 atoms, spin-polarised): from 14 s (32 k-points, light settings) to 24 s (75 k-points) on 16 vCPUs (Intel Xeon), summing to 67 s.", "r²SCAN+U+rVV10 search for the lowest filling of the orbitals, 2 runs (9 atoms, 12 k-points, spin-polarised, light settings): 23 to 60 s each on 4 vCPUs (Intel Xeon).", "r²SCAN+U+rVV10 relaxation (9 atoms, 48 k-points, spin-polarised, 5 steps): 17 s on 16 vCPUs (Intel Xeon).", "r²SCAN+U+rVV10 single point with band energies, 2 runs (9 atoms, 150 k-points, spin-polarised): 17 s (bands at 15 k-points) and 18 s (bands at 36 k-points) on 16 vCPUs (Intel Xeon).", "r²SCAN+U+rVV10 single point with band energies (9 atoms, 3×3×3 k-mesh, bands at 17 k-points, spin-polarised): 30 s on 4 vCPUs (Intel Xeon).", "r²SCAN+U+rVV10+SOC single point with band energies (9 atoms, 3×3×3 k-mesh, bands at 17 k-points): 19 s on 16 vCPUs (Intel Xeon).", "Together these used 56 vCPU-minutes."]}}